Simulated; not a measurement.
{"formula": "SrZnPdF6", "space_group": "P312", "property": "magnetic ground state among collinear orders", "method": {"name": "r²SCAN", "program": "dft", "known_error": "On insulators without a U in our tests, it told rightly whether a magnet has a net moment or is an antiferromagnet in 124 of 135, missed measured ordered moments by 0.4 μB on average, and gave an order to 9 of 22 that really have none. Its competing phases and elements may have used one too. Put on one zero, their energies agreed within 0.13 meV per atom in nine of ten, but about one magnetic run in fifty ended in another state."}, "notes": ["The moments are spins alone, and a site's is that within a sphere whose radius is about 0.4 of its atom's shortest bond."], "caution": "Some of these results are doubtful; see the notes after them.", "structure": {"cell": {"a": 5.49, "c": 5.186}, "sites": [["Sr", "1a", 0, 0, 0], ["Zn", "1d", "1/3", "2/3", 0.5], ["Pd", "1f", "2/3", "1/3", 0.5], ["F", "6l", 0.0196, 0.3649, 0.7186]], "relaxed_in": "r²SCAN", "starting_structure": "a calculated one from the Alexandria database"}, "values": {"magnetic_order": "ferromagnetic", "kind_of_order_is_decided_in_this_method": false, "net_moment_μB_per_formula_unit": 2.0, "magnetisation_T": 0.17, "site_moments_μB": {"Pd": 1.43, "F": 0.07}, "list_of_orders": [{"order": "spins opposed in all of the Pd–Pd pairs at 5.19 Å and none at 5.49 Å", "energy_meV_per_magnetic_atom": -0.2}, {"order": "spins opposed in none of the Pd–Pd pairs at 5.19 Å and 2/3 at 5.49 Å", "energy_meV_per_magnetic_atom": -0.2}, {"order": "spins opposed in all of the Pd–Pd pairs at 5.19 Å and 2/3 at 5.49 Å", "energy_meV_per_magnetic_atom": -0.1}, {"order": "parallel spins", "energy_meV_per_magnetic_atom": 0}]}, "ground_state": {"method": "r²SCAN", "program": "dft", "energy_above_hull_meV_per_atom": 42}, "notes_on_the_results": {"notes": ["By their coarse meshes of k-points, the list's energies can be several meV off.", "The lowest orders that were compared lie within 1 meV per magnetic atom of each other, so in this method the crystal would order only below about 10 K, if at all, unless other pairs of spins couple more strongly.", "The magnetic order is undecided, since the lowest states are too close to rank with confidence. One of them has opposed spins and no net moment, and the values are for another.", "No state is clearly lower than this one, of those found from five collinear starts. The list's distances and energies, per Pd, are from rougher runs with fewer k-points, on the structure relaxed from parallel spins. With the full k-points, and relaxed only where that promised a gain, the best other state lies 0.2 meV per Pd lower. That is so slight that parallel spins are shown by convention. The gap depends on the order: in r²SCAN and on the same k-points, another state, with opposed spins and no net moment, has a gap that is 0.07 eV wider. The list leaves out the state without moments, which lies at +1253.", "Without a U, the gap in r²SCAN of a compound with moments on an open d shell can be several times too narrow."]}}